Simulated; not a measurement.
{"material": "Os on GaAs(001)", "family": "semiconductors under one contact", "design": {"semiconductor": "GaAs", "face": "(001)", "contact": "Os"}, "name": "Os on GaAs(001)", "semiconductor": "GaAs", "semiconductor_face": "(001)", "contact": "Os", "contact_structure": "hcp", "contact_space_group": "P6_3/mmc", "spin": "none, so any magnetic order is left out", "terminating_element": null, "segregated_element": null, "method": "Periodic cells of alternating semiconductor and contact, each with two interfaces and its own orientation of the contact, which takes the strain. The learned potential PET-MAD chose each cell's endings and arrangement. Our DFT code then relaxed all but the semiconductor's middle in r²SCAN (PAW, 480 eV). A barrier joins r²SCAN's Fermi level to the bulk's HSE06 band edges through the electrostatic potential in that middle, with spin–orbit coupling in the valence edge. It and the interface energy are means of the cell's two interfaces. The interface energy is against the bulk semiconductor and the strained contact, whose strain energy is the learned potential's, at the chemical potentials given, which are in the middle of any range that is left free, and against the pure element for any added atoms. That with no reservoir has each cell at the potentials that favour it least, of those that the two crystals allow. A relaxation has settled once its forces are under 0.12 eV/Å and the next step promises under 0.03 eV, or once they are under 0.35 eV/Å and two steps have gained under 0.03 eV.", "check_against_measurements": {"summary": "The calculated electron barriers were compared with 84 published values, for cleanly laid metals and a few silicides on 16 semiconductors, and their difference between two semiconductors under one contact was 0.42 eV off (root mean square), or 0.38 eV without two partly finished cases. Diamond, SiC, GaN and ZnO were then set aside, as their barriers had been 0.6 to 1.2 eV off in separate checks of changing the contact, and on the other eleven it was 0.30 eV off, against 0.58 eV for predicting none, with barriers that were 0.16 eV too low on average, and nearly 0.4 eV on ZnS, ZnTe and CdTe. The difference between two contacts on one III–V crystal was worse than predicting none, and so was that between two nitrides or other such compounds on Si or Ge. On Ge, counting a later comparison, six of the seven contacts that were calculated under 0.35 eV measure 0.49 to 0.60. The ordered alloys, InAs, GaSb, AlSb, AlP, BP, BAs, BeTe, CdSe, the polar faces of CdS, compound contacts on any of these but Si and Ge, hole barriers, interface energies and the effect of changing the face are unchecked.", "properties": {"electron barrier": {"bar": "missed, with an error in a change of 0.42 eV, against a bar of 0.40 and 1.50 for predicting no change, once two partly finished cases are counted", "least_change_taken_as_resolved": "0.45 eV"}}, "failed": {"a barrier's change between two contacts on one III–V crystal": "an error in a change of 0.22 eV, against a bar of 0.40 and 0.17 for predicting no change", "a barrier's change between two nitrides or other such compounds on Si or Ge": "an error in a change of 0.36 eV, against a bar of 0.40 and 0.26 for predicting no change"}}, "notes": ["arsenic's chemical potential is against its layers as r²SCAN relaxed them, which lie much further apart than in grey arsenic", "every interface is clean and at 0 K; the search lets the outer 3 to 4 Å of each crystal mix, which for a reactive metal can take up most or all of the contact, as that may be only 11 Å thick", "the search is short and can miss the lowest arrangement, and the barriers have no image lowering or band bending", "the k-mesh is shifted to leave out the zone's centre, so states at a band's very edge aren't sampled; a negative barrier means that the Fermi level lies in the band, and its size is rough", "VASP supplied the band edges' small steps from the k-mesh to the true extrema, and the spin–orbit shift"], "caution": "Some of these results are doubtful; see the notes after them.", "electron_barrier_eV": 0.48, "hole_barrier_eV": 0.74, "hse06_band_gap_eV": 1.23, "interface_energy_J_per_m2": 2.04, "interface_energy_with_no_reservoir_J_per_m2": 2.15, "values_are": "means over the cells", "cells_without_a_result": 0, "barrier_standard_error_eV": 0.13, "barrier_standard_error_is": "from these cells' scatter", "chemical_potentials_against_the_elements_eV": {"Ga": -0.45, "As": -0.45, "Os": 0.0}, "cells": [{"contact_face": "(0001)", "contact_strains_percent": [1.5, -2.4], "area_angstrom2": 96.5, "formula": "As51Ga48Os105", "electron_barrier_eV": 0.67, "hole_barrier_eV": 0.56, "interface_energy_J_per_m2": 2.03, "rough_electron_barriers_at_the_semiconductors_upper_and_lower_faces_from_the_field_in_its_middle_eV": [0.43, 0.91], "k_mesh": [4, 2, 1], "largest_force_eV_per_angstrom": 0.051, "relaxation_settled": true, "thickest_mixed_layer_angstrom": 0.0, "contact_atoms": 105, "contact_atoms_over_3.6_angstrom_from_the_semiconductors": 76, "structure_from_the_learned_potential": {"lattice_angstrom": [[-8.019, 0.0, 0.0], [-4.01, -12.029, 0.0], [0.663, -5.744, 38.671]], "species": ["Os", "Os", "Os", "Os", "Os", "Os", "Os", "Os", "Os", "Os", "Os", "Os", "Os", "Os", "Os", "Os", "Os", "Os", "Os", "Os", "Os", "Os", "Os", "Os", "Os", "Os", "Os", "Os", "Os", "Os", "As", "As", "As", "Ga", "Ga", "Ga", "Ga", "Ga", "Ga", "As", "As", "As", "As", "As", "As", "Ga", "Ga", "Ga", "Ga", "Ga", "Ga", "As", "As", "As", "As", "As", "As", "Ga", "Ga", "Ga", "Ga", "Ga", "Ga", "As", "As", "As", "As", "As", "As", "Ga", "Ga", "Ga", "Ga", "Ga", "Ga", "As", "As", "As", "As", "As", "As", "Ga", "Ga", "Ga", "Ga", "Ga", "Ga", "As", "As", "As", "As", "As", "As", "Ga", "Ga", "Ga", "Ga", "Ga", "Ga", "As", "As", "As", "As", "As", "As", "Ga", "Ga", "Ga", "Ga", "Ga", "Ga", "As", "As", "As", "As", "As", "As", "Ga", "Ga", "Ga", "Ga", "Ga", "Ga", "As", "As", "As", "As", "As", "As", "Os", "Os", "Os", "Os", "Os", "Os", "Os", "Os", "Os", "Os", "Os", "Os", "Os", "Os", "Os", "Os", "Os", "Os", "Os", "Os", "Os", "Os", "Os", "Os", "Os", "Os", "Os", "Os", "Os", "Os", "Os", "Os", "Os", "Os", "Os", "Os", "Os", "Os", "Os", "Os", "Os", "Os", "Os", "Os", "Os", "Os", "Os", "Os", "Os", "Os", "Os", "Os", "Os", "Os", "Os", "Os", "Os", "Os", "Os", "Os", "Os", "Os", "Os", "Os", "Os", "Os", "Os", "Os", "Os", "Os", "Os", "Os", "Os", "Os", "Os"], "cartesian_positions_angstrom": [[-4.01, -1.124, -14.445], [-6.694, -1.102, -14.417], [-1.326, -1.102, -14.417], [-4.01, -5.919, -14.388], [-2.676, -3.512, -14.39], [-8.02, -3.492, -14.387], [-5.344, -3.512, -14.39], [-5.334, -8.332, -14.38], [-10.706, -8.332, -14.381], [-9.358, -10.724, -14.385], [-6.682, -10.723, -14.384], [-6.687, -5.919, -14.367], [-9.353, -5.919, -14.368], [-4.01, -10.718, -14.372], [-8.02, -8.3, -14.353], [-8.018, -11.569, -12.319], [-6.698, -4.321, -12.305], [-9.34, -4.321, -12.305], [-10.695, -11.56, -12.304], [-5.342, -11.561, -12.303], [-2.673, -1.915, -12.299], [-5.345, -1.916, -12.299], [-5.363, -6.755, -12.247], [-2.654, -6.758, -12.247], [-6.68, -9.175, -12.24], [-9.357, -9.176, -12.241], [-8.02, -1.926, -12.226], [-4.01, -9.192, -12.197], [-4.01, -4.267, -12.201], [-8.02, -6.691, -12.182], [-4.009, -5.913, -10.367], [-8.022, -10.141, -10.347], [-4.011, -2.611, -10.34], [-1.384, -1.944, -10.0], [-6.64, -1.944, -10.0], [-6.656, -6.212, -9.963], [-9.388, -6.212, -9.96], [-5.386, -9.77, -9.967], [-10.657, -9.768, -9.968], [-10.175, -11.948, -8.63], [-5.861, -11.95, -8.627], [-6.199, -4.058, -8.619], [-1.817, -4.058, -8.617], [-10.024, -8.001, -8.356], [-6.012, -8.0, -8.358], [-8.018, -12.046, -7.284], [-4.008, -4.002, -7.288], [-12.027, -12.0, -7.041], [-8.018, -4.045, -7.009], [-8.017, -8.153, -6.984], [-4.009, -7.889, -6.972], [-8.019, -6.07, -5.642], [-8.019, -2.003, -5.652], [-4.01, -5.887, -5.655], [-4.01, -2.008, -5.788], [-8.019, -10.154, -5.66], [-4.009, -9.983, -5.651], [-6.015, -10.024, -4.253], [-6.015, -6.015, -4.253], [-10.024, -10.024, -4.253], [-10.024, -6.015, -4.253], [-2.005, -2.005, -4.253], [-6.015, -2.005, -4.253], [-6.015, -8.019, -2.835], [-6.015, -4.01, -2.835], [-10.024, -8.019, -2.835], [-2.005, -4.01, -2.835], [-2.005, 0.0, -2.835], [-6.015, 0.0, -2.835], [-4.01, -12.029, -1.418], [-4.01, -8.019, -1.418], [-8.019, -12.029, -1.418], [-8.019, -8.019, -1.418], [-8.019, -4.01, -1.418], [-4.01, -4.01, -1.418], [-4.01, -10.024, 0.0], [-4.01, -6.015, 0.0], [-8.019, -10.024, 0.0], [-8.019, -6.015, 0.0], [-8.019, -2.005, 0.0], [-4.01, -2.005, 0.0], [-6.015, -2.005, 1.418], [-10.024, -10.024, 1.418], [-2.005, -2.005, 1.418], [-6.015, -10.024, 1.418], [-6.015, -6.015, 1.418], [-2.005, -6.015, 1.418], [-10.024, -12.029, 2.835], [-10.024, -8.019, 2.835], [-6.015, -12.029, 2.835], [-6.015, -8.019, 2.835], [-6.015, -4.01, 2.835], [-2.005, -4.01, 2.835], [-4.01, -4.01, 4.253], [-8.019, -12.029, 4.253], [-8.019, -4.01, 4.253], [-4.01, -12.029, 4.253], [-4.01, -8.019, 4.253], [-8.019, -8.019, 4.253], [-4.019, -1.997, 5.662], [-8.049, -10.026, 5.712], [-8.013, -1.997, 5.662], [-3.981, -10.026, 5.712], [-4.003, -6.023, 5.668], [-8.028, -6.023, 5.668], [-2.006, -2.028, 7.044], [-6.016, -5.99, 7.055], [-6.015, -10.024, 7.077], [-6.016, -1.924, 7.077], [-10.025, -6.091, 7.09], [-10.025, -10.025, 7.222], [-6.017, -3.939, 8.433], [-2.007, -4.062, 8.435], [-2.005, -0.046, 8.459], [-6.013, -7.984, 8.464], [-6.015, -0.036, 8.673], [-10.023, -7.995, 8.676], [-4.014, -4.0, 9.817], [-8.022, -4.002, 9.818], [-0.105, -0.052, 9.997], [-3.906, -0.054, 9.997], [-7.915, -7.96, 10.004], [-4.111, -7.958, 10.004], [-4.328, -10.025, 11.347], [-7.705, -10.025, 11.348], [-4.338, -5.865, 11.396], [-7.691, -5.866, 11.4], [-8.373, -2.144, 11.445], [-3.654, -2.145, 11.446], [-6.018, -10.107, 13.228], [-6.016, -5.315, 13.244], [-2.006, -2.838, 13.292], [-3.376, -0.459, 13.47], [-0.639, -0.459, 13.472], [-7.382, -7.676, 13.473], [-4.65, -7.675, 13.473], [-4.736, -2.855, 13.491], [-7.299, -2.855, 13.493], [-8.727, -5.316, 13.503], [-3.308, -5.315, 13.503], [-8.732, -10.097, 13.509], [-11.325, -10.097, 13.51], [-6.015, -0.458, 13.548], [-10.025, -7.691, 13.549], [-6.018, -6.834, 15.518], [-6.018, -11.638, 15.532], [-3.331, -2.046, 15.541], [-8.706, -2.046, 15.542], [-7.34, -9.267, 15.552], [-4.696, -9.266, 15.553], [-4.692, -4.461, 15.558], [-7.343, -4.462, 15.558], [-8.686, -11.662, 15.597], [-11.369, -11.662, 15.598], [-8.687, -6.853, 15.594], [-3.349, -6.853, 15.595], [-2.008, -4.401, 15.586], [-6.018, -2.042, 15.616], [-10.028, -9.248, 15.631], [-7.362, -2.849, 17.758], [-2.008, -2.834, 17.768], [-8.69, -5.242, 17.758], [-4.672, -2.85, 17.758], [-3.345, -5.243, 17.76], [-10.027, -7.65, 17.781], [-6.017, -5.257, 17.748], [-4.69, -7.658, 17.755], [-11.372, -10.063, 17.768], [-7.345, -7.658, 17.755], [-6.018, -10.069, 17.754], [-0.679, -0.442, 17.761], [-8.682, -10.063, 17.768], [-3.337, -0.442, 17.762], [-6.017, -0.436, 17.782], [-7.354, -4.436, 19.925], [-2.009, -4.432, 19.931], [-8.689, -6.838, 19.921], [-4.684, -4.434, 19.928], [-3.349, -6.84, 19.924], [-10.028, -9.254, 19.931], [-6.019, -6.84, 19.919], [-4.685, -9.251, 19.928], [-11.368, -11.657, 19.933], [-7.353, -9.25, 19.928], [-6.019, -11.657, 19.932], [-8.693, -2.03, 19.934], [-8.689, -11.657, 19.935], [-3.346, -2.029, 19.935], [-6.018, -2.035, 19.93], [-7.355, -2.848, 22.096], [-2.012, -2.838, 22.108], [-8.69, -5.243, 22.09], [-4.68, -2.839, 22.109], [-3.346, -5.244, 22.092], [-10.024, -7.663, 22.084], [-6.021, -5.244, 22.09], [-4.688, -7.664, 22.085], [-11.366, -10.065, 22.1], [-7.355, -7.658, 22.084], [-6.02, -10.064, 22.094], [-0.674, -0.44, 22.109], [-8.69, -10.064, 22.094], [-3.346, -0.438, 22.11], [-6.018, -0.441, 22.107]]}, "structure_relaxed_in_r2scan": {"lattice_angstrom": [[-8.019, 0.0, 0.0], [-4.01, -12.029, 0.0], [0.664, -5.745, 38.63]], "species": ["Os", "Os", "Os", "Os", "Os", "Os", "Os", "Os", "Os", "Os", "Os", "Os", "Os", "Os", "Os", "Os", "Os", "Os", "Os", "Os", "Os", "Os", "Os", "Os", "Os", "Os", "Os", "Os", "Os", "Os", "As", "As", "As", "Ga", "Ga", "Ga", "Ga", "Ga", "Ga", "As", "As", "As", "As", "As", "As", "Ga", "Ga", "Ga", "Ga", "Ga", "Ga", "As", "As", "As", "As", "As", "As", "Ga", "Ga", "Ga", "Ga", "Ga", "Ga", "As", "As", "As", "As", "As", "As", "Ga", "Ga", "Ga", "Ga", "Ga", "Ga", "As", "As", "As", "As", "As", "As", "Ga", "Ga", "Ga", "Ga", "Ga", "Ga", "As", "As", "As", "As", "As", "As", "Ga", "Ga", "Ga", "Ga", "Ga", "Ga", "As", "As", "As", "As", "As", "As", "Ga", "Ga", "Ga", "Ga", "Ga", "Ga", "As", "As", "As", "As", "As", "As", "Ga", "Ga", "Ga", "Ga", "Ga", "Ga", "As", "As", "As", "As", "As", "As", "Os", "Os", "Os", "Os", "Os", "Os", "Os", "Os", "Os", "Os", "Os", "Os", "Os", "Os", "Os", "Os", "Os", "Os", "Os", "Os", "Os", "Os", "Os", "Os", "Os", "Os", "Os", "Os", "Os", "Os", "Os", "Os", "Os", "Os", "Os", "Os", "Os", "Os", "Os", "Os", "Os", "Os", "Os", "Os", "Os", "Os", "Os", "Os", "Os", "Os", "Os", "Os", "Os", "Os", "Os", "Os", "Os", "Os", "Os", "Os", "Os", "Os", "Os", "Os", "Os", "Os", "Os", "Os", "Os", "Os", "Os", "Os", "Os", "Os", "Os"], "cartesian_positions_angstrom": [[-4.01, -1.112, -14.437], [-6.692, -1.088, -14.409], [-1.327, -1.087, -14.407], [-4.01, -5.912, -14.398], [-2.665, -3.508, -14.391], [-8.019, -3.501, -14.384], [-5.353, -3.508, -14.39], [-5.336, -8.318, -14.369], [-10.7, -8.318, -14.378], [-9.363, -10.726, -14.385], [-6.676, -10.727, -14.384], [-6.682, -5.905, -14.358], [-9.357, -5.904, -14.362], [-4.009, -10.716, -14.36], [-8.019, -8.297, -14.356], [-8.02, -11.554, -12.328], [-6.703, -4.321, -12.297], [-9.331, -4.322, -12.297], [-10.702, -11.571, -12.302], [-5.337, -11.57, -12.299], [-2.672, -1.919, -12.316], [-5.344, -1.922, -12.32], [-5.356, -6.734, -12.269], [-2.663, -6.736, -12.272], [-6.69, -9.191, -12.278], [-9.342, -9.19, -12.274], [-8.017, -1.929, -12.204], [-4.006, -9.205, -12.19], [-4.007, -4.28, -12.202], [-8.02, -6.684, -12.183], [-4.009, -5.915, -10.337], [-8.021, -10.171, -10.332], [-4.011, -2.595, -10.341], [-1.397, -1.946, -10.001], [-6.624, -1.944, -10.0], [-6.631, -6.231, -9.975], [-9.413, -6.232, -9.976], [-5.413, -9.748, -9.998], [-10.625, -9.745, -9.996], [-10.171, -11.944, -8.622], [-5.869, -11.946, -8.623], [-6.195, -4.069, -8.605], [-1.826, -4.069, -8.605], [-10.028, -8.003, -8.342], [-6.011, -8.005, -8.345], [-8.02, -12.045, -7.287], [-4.01, -4.019, -7.285], [-12.03, -11.98, -7.045], [-8.02, -4.051, -7.004], [-8.019, -8.16, -6.983], [-4.01, -7.884, -6.968], [-8.019, -6.076, -5.639], [-8.02, -1.994, -5.658], [-4.01, -5.891, -5.64], [-4.01, -2.012, -5.788], [-8.019, -10.155, -5.651], [-4.01, -9.974, -5.642], [-6.015, -10.024, -4.253], [-6.015, -6.015, -4.253], [-10.024, -10.024, -4.253], [-10.024, -6.015, -4.253], [-2.005, -2.005, -4.253], [-6.015, -2.005, -4.253], [-6.015, -8.019, -2.835], [-6.015, -4.01, -2.835], [-10.024, -8.019, -2.835], [-2.005, -4.01, -2.835], [-2.005, 0.0, -2.835], [-6.015, 0.0, -2.835], [-4.01, -12.029, -1.418], [-4.01, -8.019, -1.418], [-8.019, -12.029, -1.418], [-8.019, -8.019, -1.418], [-8.019, -4.01, -1.418], [-4.01, -4.01, -1.418], [-4.01, -10.024, 0.0], [-4.01, -6.015, 0.0], [-8.019, -10.024, 0.0], [-8.019, -6.015, 0.0], [-8.019, -2.005, 0.0], [-4.01, -2.005, 0.0], [-6.015, -2.005, 1.418], [-10.024, -10.024, 1.418], [-2.005, -2.005, 1.418], [-6.015, -10.024, 1.418], [-6.015, -6.015, 1.418], [-2.005, -6.015, 1.418], [-10.024, -12.029, 2.835], [-10.024, -8.019, 2.835], [-6.015, -12.029, 2.835], [-6.015, -8.019, 2.835], [-6.015, -4.01, 2.835], [-2.005, -4.01, 2.835], [-4.01, -4.01, 4.253], [-8.019, -12.029, 4.253], [-8.019, -4.01, 4.253], [-4.01, -12.029, 4.253], [-4.01, -8.019, 4.253], [-8.019, -8.019, 4.253], [-4.019, -2.002, 5.658], [-8.051, -10.024, 5.71], [-8.009, -2.002, 5.657], [-3.976, -10.024, 5.711], [-3.998, -6.022, 5.667], [-8.032, -6.022, 5.666], [-2.004, -2.03, 7.037], [-6.015, -6.006, 7.048], [-6.014, -10.023, 7.079], [-6.014, -1.934, 7.08], [-10.025, -6.1, 7.1], [-10.023, -10.02, 7.229], [-6.015, -3.961, 8.431], [-2.004, -4.059, 8.44], [-2.004, -0.052, 8.449], [-6.014, -7.984, 8.472], [-6.012, -0.043, 8.659], [-10.025, -7.992, 8.694], [-4.013, -4.002, 9.823], [-8.015, -3.999, 9.827], [-0.102, -0.042, 9.988], [-3.902, -0.048, 9.993], [-7.906, -7.984, 10.027], [-4.124, -7.984, 10.03], [-4.332, -10.043, 11.329], [-7.7, -10.042, 11.33], [-4.352, -5.88, 11.408], [-7.679, -5.881, 11.41], [-8.367, -2.131, 11.44], [-3.665, -2.141, 11.439], [-6.016, -10.104, 13.237], [-6.016, -5.316, 13.31], [-2.006, -2.84, 13.306], [-3.368, -0.459, 13.482], [-0.645, -0.458, 13.483], [-7.384, -7.679, 13.469], [-4.654, -7.677, 13.469], [-4.723, -2.844, 13.511], [-7.314, -2.84, 13.51], [-8.719, -5.301, 13.517], [-3.317, -5.302, 13.52], [-8.724, -10.084, 13.516], [-11.333, -10.093, 13.518], [-6.017, -0.461, 13.542], [-10.025, -7.685, 13.534], [-6.02, -6.854, 15.514], [-6.015, -11.649, 15.535], [-3.337, -2.03, 15.556], [-8.701, -2.031, 15.56], [-7.347, -9.252, 15.562], [-4.693, -9.252, 15.567], [-4.688, -4.45, 15.582], [-7.349, -4.45, 15.58], [-8.687, -11.658, 15.593], [-11.369, -11.658, 15.592], [-8.687, -6.841, 15.582], [-3.352, -6.843, 15.583], [-2.008, -4.405, 15.591], [-6.021, -2.035, 15.61], [-10.031, -9.234, 15.62], [-7.363, -2.848, 17.734], [-2.012, -2.84, 17.729], [-8.692, -5.241, 17.735], [-4.675, -2.847, 17.732], [-3.344, -5.243, 17.735], [-10.029, -7.656, 17.75], [-6.017, -5.258, 17.724], [-4.689, -7.661, 17.737], [-11.372, -10.061, 17.746], [-7.35, -7.659, 17.74], [-6.021, -10.071, 17.72], [-0.678, -0.438, 17.747], [-8.686, -10.058, 17.733], [-3.337, -0.439, 17.751], [-6.02, -0.434, 17.75], [-7.352, -4.413, 19.915], [-2.007, -4.413, 19.919], [-8.691, -6.818, 19.902], [-4.682, -4.415, 19.915], [-3.347, -6.82, 19.903], [-10.028, -9.233, 19.924], [-6.018, -6.822, 19.897], [-4.683, -9.23, 19.922], [-11.365, -11.636, 19.911], [-7.353, -9.229, 19.917], [-6.016, -11.636, 19.915], [-8.691, -2.008, 19.924], [-8.69, -11.639, 19.917], [-3.345, -2.008, 19.92], [-6.018, -2.008, 19.92], [-7.356, -2.844, 22.1], [-2.01, -2.835, 22.105], [-8.684, -5.247, 22.084], [-4.676, -2.841, 22.107], [-3.347, -5.245, 22.087], [-10.022, -7.658, 22.081], [-6.023, -5.253, 22.083], [-4.689, -7.657, 22.083], [-11.366, -10.066, 22.093], [-7.355, -7.656, 22.086], [-6.022, -10.064, 22.072], [-0.674, -0.441, 22.104], [-8.684, -10.064, 22.08], [-3.346, -0.439, 22.11], [-6.018, -0.439, 22.102]]}}, {"contact_face": "(10-10)", "contact_strains_percent": [3.6, -1.5], "area_angstrom2": 48.2, "formula": "As24Ga24Os46", "electron_barrier_eV": 0.22, "hole_barrier_eV": 1.0, "interface_energy_J_per_m2": 2.03, "rough_electron_barriers_at_the_semiconductors_upper_and_lower_faces_from_the_field_in_its_middle_eV": [0.11, 0.34], "depth_of_the_deepest_atom_whose_bonding_differs_from_the_bulks_angstrom": 4.1, "k_mesh": [6, 4, 1], "largest_force_eV_per_angstrom": 0.069, "relaxation_settled": true, "thickest_mixed_layer_angstrom": 0.2, "contact_atoms": 46, "contact_atoms_over_3.6_angstrom_from_the_semiconductors": 30, "structure_from_the_learned_potential": {"lattice_angstrom": [[4.01, 4.01, 0.0], [-8.019, 4.01, 0.0], [3.126, 0.755, 35.663]], "species": ["Os", "Os", "Os", "Os", "Os", "Os", "Os", "Os", "Os", "Os", "Os", "Os", "Ga", "Ga", "Os", "Os", "As", "As", "As", "Ga", "Ga", "Ga", "As", "As", "As", "Ga", "Ga", "Ga", "As", "As", "As", "Ga", "Ga", "Ga", "As", "As", "As", "Ga", "Ga", "Ga", "As", "As", "As", "Ga", "Ga", "Ga", "As", "As", "As", "Ga", "Ga", "Ga", "As", "As", "As", "Ga", "Ga", "Ga", "Ga", "As", "As", "As", "Os", "Os", "Os", "Os", "Os", "Os", "Os", "Os", "Os", "Os", "Os", "Os", "Os", "Os", "Os", "Os", "Os", "Os", "Os", "Os", "Os", "Os", "Os", "Os", "Os", "Os", "Os", "Os", "Os", "Os", "Os", "Os"], "cartesian_positions_angstrom": [[-1.484, 1.49, -13.337], [-2.528, 6.513, -13.338], [0.509, 3.478, -13.329], [-4.52, 4.527, -13.327], [-0.001, 6.008, -12.7], [-2.005, 4.003, -12.647], [-7.026, 4.992, -12.524], [-5.004, 7.023, -12.521], [-3.494, 5.523, -11.039], [-0.516, 2.484, -11.039], [1.478, 4.533, -11.001], [-5.491, 3.47, -11.001], [-3.037, 2.945, -10.369], [-0.973, 5.061, -10.368], [-6.019, 6.007, -10.25], [-4.008, 8.017, -10.15], [1.822, 3.83, -8.669], [-5.831, 4.174, -8.668], [-2.005, 4.001, -8.392], [-8.022, 4.007, -7.309], [-0.02, 3.96, -6.983], [-3.988, 4.053, -6.979], [-4.017, 6.106, -5.707], [0.007, 1.907, -5.708], [-4.008, 2.001, -5.654], [-2.005, 2.005, -4.253], [-2.005, 6.015, -4.253], [-6.015, 6.015, -4.253], [-2.005, 4.01, -2.835], [-6.015, 4.01, -2.835], [2.005, 4.01, -2.835], [0.0, 0.0, -1.418], [0.0, 4.01, -1.418], [-4.01, 4.01, -1.418], [0.0, 2.005, 0.0], [0.0, 6.015, 0.0], [-4.01, 6.015, 0.0], [-2.005, 6.015, 1.418], [2.005, 2.005, 1.418], [-2.005, 2.005, 1.418], [-6.015, 4.01, 2.835], [2.005, 4.01, 2.835], [-2.005, 4.01, 2.835], [0.0, 4.01, 4.253], [-4.01, 4.01, 4.253], [0.0, 0.0, 4.253], [-0.07, 6.036, 5.683], [-3.982, 5.996, 5.677], [0.036, 1.999, 5.706], [-2.047, 2.034, 7.003], [-5.939, 5.907, 7.116], [-2.046, 6.076, 7.181], [2.091, 3.999, 8.306], [-2.141, 4.042, 8.512], [-6.012, 3.964, 8.786], [0.045, 3.966, 9.468], [-0.149, 0.212, 9.918], [-2.73, 4.584, 10.85], [-5.434, 3.339, 11.216], [-4.6, 6.226, 11.296], [-0.158, 2.301, 11.316], [0.655, 5.368, 11.389], [-0.347, 0.238, 12.835], [-1.369, 5.29, 12.865], [-3.411, 3.283, 12.88], [1.634, 2.22, 12.933], [-0.891, 2.752, 13.648], [1.146, 4.754, 13.676], [-3.868, 5.781, 13.689], [-5.909, 3.755, 13.707], [-2.382, 4.258, 15.224], [2.638, 3.269, 15.229], [0.605, 1.245, 15.236], [-4.386, 2.248, 15.24], [0.116, 3.75, 15.989], [-4.889, 4.762, 15.995], [-1.883, 1.757, 15.998], [-2.882, 6.764, 16.011], [-0.382, 0.248, 17.602], [-3.388, 3.258, 17.592], [1.625, 2.253, 17.588], [-1.38, 5.26, 17.594], [-5.895, 3.759, 18.378], [-0.88, 2.756, 18.365], [-3.886, 5.761, 18.376], [1.123, 4.759, 18.358], [0.62, 1.251, 19.955], [-2.385, 4.257, 19.954], [2.626, 3.252, 19.945], [-4.393, 2.254, 19.944], [-4.893, 4.758, 20.721], [0.126, 3.765, 20.729], [-2.887, 6.763, 20.734], [-1.893, 1.742, 20.728]]}, "structure_relaxed_in_r2scan": {"lattice_angstrom": [[4.01, 4.01, 0.0], [-8.019, 4.01, 0.0], [3.133, 0.751, 35.645]], "species": ["Os", "Os", "Os", "Os", "Os", "Os", "Os", "Os", "Os", "Os", "Os", "Os", "Ga", "Ga", "Os", "Os", "As", "As", "As", "Ga", "Ga", "Ga", "As", "As", "As", "Ga", "Ga", "Ga", "As", "As", "As", "Ga", "Ga", "Ga", "As", "As", "As", "Ga", "Ga", "Ga", "As", "As", "As", "Ga", "Ga", "Ga", "As", "As", "As", "Ga", "Ga", "Ga", "As", "As", "As", "Ga", "Ga", "Ga", "Ga", "As", "As", "As", "Os", "Os", "Os", "Os", "Os", "Os", "Os", "Os", "Os", "Os", "Os", "Os", "Os", "Os", "Os", "Os", "Os", "Os", "Os", "Os", "Os", "Os", "Os", "Os", "Os", "Os", "Os", "Os", "Os", "Os", "Os", "Os"], "cartesian_positions_angstrom": [[-1.472, 1.497, -13.316], [-2.54, 6.515, -13.317], [0.498, 3.477, -13.311], [-4.513, 4.537, -13.312], [-0.002, 6.011, -12.69], [-2.006, 4.006, -12.653], [-7.005, 5.007, -12.552], [-5.027, 7.014, -12.552], [-3.555, 5.568, -11.052], [-0.458, 2.445, -11.053], [1.49, 4.52, -10.98], [-5.503, 3.493, -10.978], [-3.02, 2.966, -10.409], [-0.993, 5.047, -10.408], [-6.016, 6.011, -10.179], [-4.011, 8.017, -10.191], [1.853, 3.872, -8.617], [-5.862, 4.14, -8.616], [-2.004, 4.003, -8.395], [-8.02, 4.009, -7.285], [-0.032, 3.959, -6.988], [-3.976, 4.06, -6.988], [-4.022, 6.096, -5.685], [0.012, 1.922, -5.685], [-4.01, 2.005, -5.654], [-2.005, 2.005, -4.253], [-2.005, 6.015, -4.253], [-6.015, 6.015, -4.253], [-2.005, 4.01, -2.835], [-6.015, 4.01, -2.835], [2.005, 4.01, -2.835], [0.0, 0.0, -1.418], [0.0, 4.01, -1.418], [-4.01, 4.01, -1.418], [0.0, 2.005, 0.0], [0.0, 6.015, 0.0], [-4.01, 6.015, 0.0], [-2.005, 6.015, 1.418], [2.005, 2.005, 1.418], [-2.005, 2.005, 1.418], [-6.015, 4.01, 2.835], [2.005, 4.01, 2.835], [-2.005, 4.01, 2.835], [0.0, 4.01, 4.253], [-4.01, 4.01, 4.253], [0.0, 0.0, 4.253], [-0.068, 6.033, 5.672], [-3.979, 6.001, 5.665], [0.026, 2.001, 5.685], [-2.045, 2.051, 7.002], [-5.95, 5.885, 7.098], [-2.042, 6.073, 7.183], [2.066, 3.991, 8.267], [-2.149, 4.044, 8.522], [-5.962, 3.968, 8.767], [0.04, 3.958, 9.481], [-0.127, 0.21, 9.842], [-2.765, 4.603, 10.874], [-5.437, 3.369, 11.26], [-4.619, 6.281, 11.27], [-0.166, 2.256, 11.275], [0.674, 5.346, 11.4], [-0.359, 0.243, 12.855], [-1.36, 5.302, 12.844], [-3.41, 3.271, 12.881], [1.627, 2.202, 12.901], [-0.887, 2.758, 13.648], [1.149, 4.736, 13.698], [-3.873, 5.787, 13.663], [-5.908, 3.762, 13.734], [-2.372, 4.259, 15.208], [2.633, 3.262, 15.233], [0.611, 1.252, 15.24], [-4.384, 2.24, 15.253], [0.118, 3.748, 15.976], [-4.886, 4.758, 15.978], [-1.878, 1.762, 15.983], [-2.882, 6.76, 15.991], [-0.38, 0.246, 17.597], [-3.377, 3.265, 17.587], [1.628, 2.252, 17.588], [-1.384, 5.254, 17.592], [-5.889, 3.756, 18.358], [-0.875, 2.752, 18.353], [-3.887, 5.76, 18.367], [1.125, 4.761, 18.344], [0.625, 1.246, 19.951], [-2.38, 4.259, 19.95], [2.627, 3.251, 19.94], [-4.386, 2.256, 19.937], [-4.886, 4.76, 20.71], [0.128, 3.759, 20.72], [-2.885, 6.76, 20.714], [-1.887, 1.748, 20.719]]}}, {"contact_face": "(0001)", "contact_strains_percent": [3.6, -0.3], "area_angstrom2": 80.4, "formula": "As45Ga40Os96", "electron_barrier_eV": 0.56, "hole_barrier_eV": 0.66, "interface_energy_J_per_m2": 2.06, "rough_electron_barriers_at_the_semiconductors_upper_and_lower_faces_from_the_field_in_its_middle_eV": [0.51, 0.62], "k_mesh": [6, 2, 1], "largest_force_eV_per_angstrom": 0.147, "relaxation_settled": true, "thickest_mixed_layer_angstrom": 0.0, "contact_atoms": 96, "contact_atoms_over_3.6_angstrom_from_the_semiconductors": 73, "structure_from_the_learned_potential": {"lattice_angstrom": [[4.01, 4.01, 0.0], [-12.029, 8.019, 0.0], [-1.0, -1.036, 41.699]], "species": ["Os", "Os", "Os", "Os", "Os", "Os", "Os", "Os", "Os", "Os", "Os", "Os", "Os", "Os", "Os", "Os", "Os", "Os", "Os", "Os", "Os", "Os", "Os", "Os", "As", "As", "As", "As", "As", "Ga", "Ga", "Ga", "Ga", "Ga", "As", "As", "As", "As", "As", "Ga", "Ga", "Ga", "Ga", "Ga", "As", "As", "As", "As", "As", "Ga", "Ga", "Ga", "Ga", "Ga", "As", "As", "As", "As", "As", "Ga", "Ga", "Ga", "Ga", "Ga", "As", "As", "As", "As", "As", "Ga", "Ga", "Ga", "Ga", "Ga", "As", "As", "As", "As", "As", "Ga", "Ga", "Ga", "Ga", "Ga", "As", "As", "As", "As", "As", "Ga", "Ga", "Ga", "Ga", "Ga", "As", "As", "As", "As", "As", "Ga", "Ga", "Ga", "Ga", "Ga", "As", "As", "As", "As", "As", "Os", "Os", "Os", "Os", "Os", "Os", "Os", "Os", "Os", "Os", "Os", "Os", "Os", "Os", "Os", "Os", "Os", "Os", "Os", "Os", "Os", "Os", "Os", "Os", "Os", "Os", "Os", "Os", "Os", "Os", "Os", "Os", "Os", "Os", "Os", "Os", "Os", "Os", "Os", "Os", "Os", "Os", "Os", "Os", "Os", "Os", "Os", "Os", "Os", "Os", "Os", "Os", "Os", "Os", "Os", "Os", "Os", "Os", "Os", "Os", "Os", "Os", "Os", "Os", "Os", "Os", "Os", "Os", "Os", "Os", "Os", "Os"], "cartesian_positions_angstrom": [[-2.697, 2.98, -15.442], [-5.398, 3.662, -15.444], [-4.051, 8.312, -15.434], [-11.392, 7.641, -15.418], [-3.372, 5.65, -15.437], [-6.045, 6.322, -15.43], [-8.736, 6.981, -15.402], [-0.029, 2.328, -15.394], [-0.69, 4.974, -15.403], [1.932, 4.311, -15.392], [-6.731, 8.985, -15.395], [-9.367, 9.657, -15.391], [-5.576, 7.861, -13.378], [-0.214, 6.559, -13.386], [1.09, 1.155, -13.358], [3.128, 3.21, -13.344], [-2.251, 4.496, -13.35], [-1.584, 1.877, -13.33], [-7.554, 5.797, -13.323], [-4.948, 5.198, -13.309], [-2.932, 7.226, -13.299], [-6.309, 10.517, -13.268], [-8.238, 8.58, -13.204], [0.407, 3.916, -13.15], [-3.405, 5.642, -11.479], [-8.566, 6.859, -11.443], [0.112, 2.176, -11.371], [-8.118, 10.16, -11.286], [0.132, 5.559, -11.228], [-6.314, 4.654, -11.218], [-1.894, 1.914, -9.883], [-10.036, 10.025, -9.735], [-6.166, 10.07, -9.687], [-1.789, 5.766, -9.64], [-6.027, 7.824, -8.807], [-2.042, 8.019, -8.758], [2.067, 4.003, -8.378], [-10.038, 8.056, -8.343], [-1.978, 3.805, -8.345], [-4.114, 8.055, -7.278], [-7.862, 8.002, -7.15], [-4.093, 4.065, -7.145], [0.04, 4.009, -6.988], [-12.008, 8.006, -6.937], [0.007, 2.013, -5.605], [-8.003, 5.991, -5.726], [-8.005, 9.969, -5.65], [-0.03, 6.063, -5.681], [-4.019, 6.07, -5.739], [-6.015, 10.024, -4.253], [-2.005, 6.015, -4.253], [-6.015, 6.015, -4.253], [2.005, 2.005, -4.253], [-2.005, 2.005, -4.253], [-10.024, 8.019, -2.835], [-6.015, 4.01, -2.835], [-6.015, 8.019, -2.835], [2.005, 4.01, -2.835], [-2.005, 4.01, -2.835], [-4.01, 8.019, -1.418], [0.0, 4.01, -1.418], [-4.01, 4.01, -1.418], [-8.019, 8.019, -1.418], [0.0, 0.0, -1.418], [-8.019, 6.015, 0.0], [0.0, 6.015, 0.0], [-4.01, 6.015, 0.0], [-8.019, 10.024, 0.0], [0.0, 2.005, 0.0], [-2.005, 6.015, 1.418], [2.005, 2.005, 1.418], [-2.005, 2.005, 1.418], [-6.015, 6.015, 1.418], [-6.015, 10.024, 1.418], [-2.005, 8.019, 2.835], [2.005, 4.01, 2.835], [-2.005, 4.01, 2.835], [-6.015, 8.019, 2.835], [-10.024, 8.019, 2.835], [0.0, 4.01, 4.253], [-8.019, 8.019, 4.253], [0.0, 0.0, 4.253], [-4.01, 4.01, 4.253], [-4.01, 8.019, 4.253], [0.003, 6.001, 5.693], [-8.032, 10.039, 5.685], [-0.008, 2.006, 5.708], [-3.985, 6.011, 5.666], [-8.036, 6.013, 5.645], [-6.021, 6.004, 7.005], [-6.012, 10.051, 7.074], [-1.996, 5.992, 7.119], [2.003, 2.057, 7.131], [-2.019, 1.975, 7.144], [-6.036, 7.99, 8.418], [-6.016, 4.052, 8.466], [-9.946, 8.042, 8.506], [-2.057, 3.979, 8.564], [2.001, 4.013, 8.662], [-4.05, 8.042, 9.786], [-11.902, 7.958, 9.956], [-7.938, 7.965, 9.942], [-4.085, 4.082, 9.982], [-0.094, 3.989, 10.045], [-0.572, 6.093, 11.328], [-8.097, 5.941, 11.336], [-7.49, 9.932, 11.416], [0.172, 1.914, 11.452], [-3.996, 6.191, 11.464], [-2.28, 6.596, 13.24], [-5.712, 9.995, 13.233], [-7.71, 7.969, 13.39], [-10.425, 8.695, 13.429], [-5.087, 7.291, 13.404], [-4.368, 4.603, 13.425], [-1.058, 1.302, 13.468], [0.975, 3.282, 13.466], [-7.033, 5.334, 13.427], [-8.464, 10.679, 13.474], [-1.716, 3.932, 13.487], [0.375, 5.992, 13.508], [-9.282, 7.488, 15.447], [-4.608, 8.864, 15.454], [-3.907, 6.186, 15.466], [-5.934, 4.127, 15.48], [-7.267, 9.513, 15.485], [-1.262, 5.512, 15.506], [-6.603, 6.855, 15.491], [0.1, 0.175, 15.525], [-0.586, 2.832, 15.546], [2.06, 2.148, 15.538], [-3.243, 3.523, 15.545], [1.429, 4.81, 15.582], [-7.059, 5.279, 17.648], [-4.39, 4.63, 17.665], [-5.042, 7.298, 17.647], [-2.382, 6.622, 17.666], [0.29, 5.956, 17.686], [-1.029, 1.274, 17.702], [-10.386, 8.612, 17.69], [-1.7, 3.96, 17.698], [0.961, 3.266, 17.712], [-8.387, 10.628, 17.673], [-5.717, 9.965, 17.65], [-7.731, 7.955, 17.657], [-5.938, 4.166, 19.809], [-3.263, 3.498, 19.819], [-3.931, 6.173, 19.813], [-1.255, 5.506, 19.827], [1.419, 4.832, 19.836], [0.087, 0.146, 19.832], [-9.272, 7.497, 19.821], [-0.589, 2.825, 19.841], [2.093, 2.151, 19.834], [-7.267, 9.506, 19.816], [-4.597, 8.842, 19.804], [-6.601, 6.835, 19.799], [-7.059, 5.285, 21.96], [-4.383, 4.617, 21.959], [-5.052, 7.292, 21.96], [-2.378, 6.624, 21.965], [0.3, 5.953, 21.98], [-1.037, 1.269, 21.982], [-10.393, 8.621, 21.983], [-1.708, 3.948, 21.973], [0.968, 3.276, 21.979], [-8.388, 10.627, 21.983], [-5.719, 9.959, 21.967], [-7.724, 7.956, 21.964], [-5.931, 4.168, 24.107], [-3.252, 3.502, 24.11], [-3.932, 6.165, 24.104], [-1.257, 5.496, 24.112], [1.424, 4.823, 24.126], [0.089, 0.157, 24.133], [-9.272, 7.498, 24.13], [-0.586, 2.823, 24.124], [2.081, 2.156, 24.131], [-7.269, 9.5, 24.123], [-4.599, 8.842, 24.118], [-6.607, 6.839, 24.097]]}, "structure_relaxed_in_r2scan": {"lattice_angstrom": [[4.01, 4.01, 0.0], [-12.029, 8.019, 0.0], [-1.008, -1.017, 41.652]], "species": ["Os", "Os", "Os", "Os", "Os", "Os", "Os", "Os", "Os", "Os", "Os", "Os", "Os", "Os", "Os", "Os", "Os", "Os", "Os", "Os", "Os", "Os", "Os", "Os", "As", "As", "As", "As", "As", "Ga", "Ga", "Ga", "Ga", "Ga", "As", "As", "As", "As", "As", "Ga", "Ga", "Ga", "Ga", "Ga", "As", "As", "As", "As", "As", "Ga", "Ga", "Ga", "Ga", "Ga", "As", "As", "As", "As", "As", "Ga", "Ga", "Ga", "Ga", "Ga", "As", "As", "As", "As", "As", "Ga", "Ga", "Ga", "Ga", "Ga", "As", "As", "As", "As", "As", "Ga", "Ga", "Ga", "Ga", "Ga", "As", "As", "As", "As", "As", "Ga", "Ga", "Ga", "Ga", "Ga", "As", "As", "As", "As", "As", "Ga", "Ga", "Ga", "Ga", "Ga", "As", "As", "As", "As", "As", "Os", "Os", "Os", "Os", "Os", "Os", "Os", "Os", "Os", "Os", "Os", "Os", "Os", "Os", "Os", "Os", "Os", "Os", "Os", "Os", "Os", "Os", "Os", "Os", "Os", "Os", "Os", "Os", "Os", "Os", "Os", "Os", "Os", "Os", "Os", "Os", "Os", "Os", "Os", "Os", "Os", "Os", "Os", "Os", "Os", "Os", "Os", "Os", "Os", "Os", "Os", "Os", "Os", "Os", "Os", "Os", "Os", "Os", "Os", "Os", "Os", "Os", "Os", "Os", "Os", "Os", "Os", "Os", "Os", "Os", "Os", "Os"], "cartesian_positions_angstrom": [[-2.68, 2.976, -15.442], [-5.385, 3.645, -15.437], [-4.044, 8.31, -15.419], [-11.37, 7.648, -15.42], [-3.366, 5.644, -15.43], [-6.049, 6.325, -15.427], [-8.731, 6.969, -15.406], [-0.036, 2.303, -15.415], [-0.699, 4.958, -15.41], [1.95, 4.317, -15.387], [-6.717, 8.992, -15.375], [-9.385, 9.632, -15.382], [-5.576, 7.858, -13.37], [-0.208, 6.532, -13.392], [1.069, 1.17, -13.353], [3.14, 3.188, -13.366], [-2.264, 4.496, -13.361], [-1.56, 1.871, -13.335], [-7.54, 5.791, -13.318], [-4.932, 5.197, -13.333], [-2.922, 7.203, -13.292], [-6.296, 10.519, -13.264], [-8.233, 8.582, -13.184], [0.395, 3.919, -13.128], [-3.381, 5.575, -11.458], [-8.585, 6.84, -11.433], [0.131, 2.185, -11.335], [-8.174, 10.159, -11.248], [0.116, 5.568, -11.196], [-6.323, 4.651, -11.238], [-1.907, 1.928, -9.899], [-10.065, 10.025, -9.682], [-6.229, 10.083, -9.687], [-1.777, 5.769, -9.619], [-6.033, 7.836, -8.787], [-2.036, 8.027, -8.767], [2.071, 4.024, -8.361], [-10.052, 8.049, -8.305], [-1.981, 3.807, -8.326], [-4.112, 8.057, -7.276], [-7.867, 8.006, -7.139], [-4.09, 4.066, -7.132], [0.037, 4.016, -6.984], [-12.02, 8.006, -6.912], [0.01, 2.021, -5.596], [-8.003, 5.991, -5.719], [-8.01, 9.966, -5.633], [-0.032, 6.067, -5.67], [-4.016, 6.079, -5.732], [-6.015, 10.024, -4.253], [-2.005, 6.015, -4.253], [-6.015, 6.015, -4.253], [2.005, 2.005, -4.253], [-2.005, 2.005, -4.253], [-10.024, 8.019, -2.835], [-6.015, 4.01, -2.835], [-6.015, 8.019, -2.835], [2.005, 4.01, -2.835], [-2.005, 4.01, -2.835], [-4.01, 8.019, -1.418], [0.0, 4.01, -1.418], [-4.01, 4.01, -1.418], [-8.019, 8.019, -1.418], [0.0, 0.0, -1.418], [-8.019, 6.015, 0.0], [0.0, 6.015, 0.0], [-4.01, 6.015, 0.0], [-8.019, 10.024, 0.0], [0.0, 2.005, 0.0], [-2.005, 6.015, 1.418], [2.005, 2.005, 1.418], [-2.005, 2.005, 1.418], [-6.015, 6.015, 1.418], [-6.015, 10.024, 1.418], [-2.005, 8.019, 2.835], [2.005, 4.01, 2.835], [-2.005, 4.01, 2.835], [-6.015, 8.019, 2.835], [-10.024, 8.019, 2.835], [0.0, 4.01, 4.253], [-8.019, 8.019, 4.253], [0.0, 0.0, 4.253], [-4.01, 4.01, 4.253], [-4.01, 8.019, 4.253], [-0.005, 5.998, 5.682], [-8.022, 10.045, 5.675], [-0.011, 2.006, 5.699], [-3.98, 6.013, 5.665], [-8.035, 6.008, 5.634], [-6.023, 6.008, 6.996], [-6.003, 10.044, 7.072], [-1.991, 5.98, 7.129], [2.008, 2.059, 7.11], [-2.03, 1.974, 7.127], [-6.057, 7.985, 8.417], [-6.004, 4.054, 8.453], [-9.901, 8.05, 8.475], [-2.053, 3.959, 8.564], [1.99, 4.017, 8.633], [-4.049, 8.046, 9.748], [-11.885, 7.948, 9.857], [-7.934, 7.972, 10.006], [-4.089, 4.058, 10.004], [-0.083, 3.94, 10.072], [-0.593, 6.052, 11.316], [-8.1, 5.905, 11.315], [-7.506, 10.006, 11.354], [0.215, 1.829, 11.437], [-3.996, 6.212, 11.446], [-2.267, 6.586, 13.221], [-5.727, 9.968, 13.196], [-7.686, 7.983, 13.432], [-10.424, 8.69, 13.454], [-5.067, 7.261, 13.427], [-4.377, 4.625, 13.442], [-1.031, 1.324, 13.48], [0.974, 3.258, 13.475], [-7.053, 5.328, 13.456], [-8.422, 10.631, 13.493], [-1.728, 3.936, 13.484], [0.365, 5.978, 13.511], [-9.273, 7.496, 15.467], [-4.613, 8.845, 15.475], [-3.916, 6.175, 15.51], [-5.932, 4.137, 15.488], [-7.267, 9.51, 15.522], [-1.256, 5.508, 15.511], [-6.594, 6.863, 15.505], [0.09, 0.156, 15.531], [-0.582, 2.842, 15.54], [2.073, 2.164, 15.539], [-3.244, 3.525, 15.529], [1.434, 4.816, 15.57], [-7.065, 5.288, 17.634], [-4.394, 4.635, 17.65], [-5.041, 7.309, 17.639], [-2.38, 6.634, 17.637], [0.294, 5.969, 17.658], [-1.037, 1.288, 17.662], [-10.381, 8.632, 17.664], [-1.703, 3.964, 17.674], [0.959, 3.28, 17.678], [-8.391, 10.633, 17.658], [-5.721, 9.972, 17.62], [-7.732, 7.969, 17.649], [-5.935, 4.17, 19.803], [-3.26, 3.498, 19.802], [-3.928, 6.174, 19.816], [-1.249, 5.508, 19.817], [1.424, 4.836, 19.822], [0.093, 0.156, 19.815], [-9.268, 7.501, 19.82], [-0.584, 2.826, 19.834], [2.093, 2.154, 19.825], [-7.263, 9.51, 19.821], [-4.593, 8.846, 19.802], [-6.598, 6.837, 19.784], [-7.06, 5.296, 21.952], [-4.384, 4.633, 21.938], [-5.049, 7.31, 21.939], [-2.382, 6.636, 21.929], [0.296, 5.966, 21.958], [-1.039, 1.288, 21.944], [-10.392, 8.637, 21.966], [-1.711, 3.962, 21.95], [0.962, 3.291, 21.955], [-8.394, 10.642, 21.958], [-5.722, 9.971, 21.93], [-7.726, 7.978, 21.95], [-5.927, 4.164, 24.1], [-3.256, 3.507, 24.088], [-3.929, 6.174, 24.104], [-1.258, 5.5, 24.097], [1.432, 4.829, 24.1], [0.088, 0.162, 24.1], [-9.264, 7.501, 24.12], [-0.582, 2.824, 24.12], [2.086, 2.161, 24.118], [-7.268, 9.508, 24.112], [-4.6, 8.847, 24.104], [-6.601, 6.852, 24.067]]}}], "notes_on_the_results": {"notes": ["in cell 3 the two interfaces together are rich in the semiconductor's anions, as the search could choose among a face's endings and add atoms; a real contact with fewer to draw on could have another barrier", "at electron barriers under 0.23 eV the Fermi level is inside r²SCAN's own conduction band, whose electrons may hold the barrier up", "the search could add or remove atoms at the chemical potentials given, as if from a reservoir, and the interface energy includes what that gained; had the two crystals been their only source, with pure elements left over, the same cells would give 2.15 J/m², or less if those elements reacted in turn", "the calculated gap is 0.2 to 0.4 eV narrower than the measured one"]}, "run_times": ["structure search with the learned potential PET-MAD, 5 runs (94 to 219 atoms): 310 to 1,218 s each on 16 vCPUs (AMD EPYC, Intel Xeon).", "r²SCAN relaxation in our DFT code (204 atoms): 396 s on 60 vCPUs (AMD EPYC).", "r²SCAN single point in our DFT code (204 atoms): 395 s on 60 vCPUs (AMD EPYC).", "r²SCAN relaxation in our DFT code, 2 runs (94 to 181 atoms): 212 to 1,869 s each on 16 vCPUs (AMD EPYC, Intel Xeon).", "r²SCAN single point in our DFT code (94 atoms): 144 s on 16 vCPUs (AMD EPYC).", "r²SCAN single point in our DFT code (181 atoms): 231 s on 60 vCPUs (AMD EPYC)."]}